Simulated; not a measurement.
{"formula": "Y6Ge3S14", "space_group": "P3", "property": "Seebeck coefficient against doping and temperature", "of": {"carriers": "electrons"}, "method": {"name": "Boltzmann equation at a constant relaxation time, on HSE06's bands with spin–orbit coupling, as our own script fitted them to its levels and r²SCAN's", "program": "The DFT code and BoltzTraP2 26.3.1", "known_error": "In our only tests with gaps over 1 eV in r²SCAN, on three oxides and TiCoSb, whose gaps reach 2.2 eV, it fell short of all 14 measured coefficients, typically by a third. Our checks add no k-points between the lines that a note describes, so a value can occasionally be off by several times what they show, above all where many bands cross near an edge, as in a supercell."}, "notes": ["Each mass is that of one parabolic band with as many electrons and the same conductivity or Seebeck coefficient.", "The values without an axis are for grains of all orientations side by side.", "While one sign of carrier conducts, the coefficient depends on how the relaxation time changes with energy, and not on its length. The second set of values has scattering in proportion to the density of states, which in doped crystals missed measurements by more, nearly always falling short, and sometimes had the wrong sign.", "The highest power factor is sought among the dopings of 10¹⁷ to 10²¹ per cm³ that give the coefficient the carriers' own sign, and leave the Fermi level within 0.5 eV of the gap.", "Doping only moves the Fermi level in the static crystal's bands, which is crude at 10²¹ per cm³. Phonon drag and polarons are left out, and whether the crystal can be so doped or so heated isn't calculated.", "The remaining notes are on the crystal's structure and ground state.", "The gap in r²SCAN is typically 20 to 30% too narrow, by our tests."], "structure": {"cell": {"a": 9.822, "c": 5.906}, "sites": [["Y", "3d", 0.0256, 0.4714, 0], ["Y", "3d", 0.3034, 0.193, 0.5149], ["Ge", "1a", 0, 0, 0.0908], ["Ge", "1b", "1/3", "2/3", 0.5789], ["Ge", "1c", "2/3", "1/3", 0.2234], ["S", "1a", 0, 0, 0.7177], ["S", "1b", "1/3", "2/3", 0.2072], ["S", "3d", 0.0896, 0.2351, 0.2494], ["S", "3d", 0.1889, 0.7569, 0.7404], ["S", "3d", 0.4047, 0.2293, 0.9513], ["S", "3d", 0.515, 0.0786, 0.4466]], "relaxed_in": "r²SCAN", "starting_structure": "a calculated one from the Alexandria database"}, "values": {"net_doping_per_cm3": [1e+18, 1e+19, 1e+20, 1e+21], "seebeck_coefficient_microvolt_per_K": {"300 K": [-577, -380, -194, -40], "600 K": [-663, -465, -269, -92], "900 K": [-706, -508, -310, -122]}, "seebeck_coefficient_with_scattering_by_density_of_states_microvolt_per_K": {"300 K": [-507, -310, -129, -41], "600 K": [-610, -412, -220, -70], "900 K": [-664, -466, -270, -92]}, "seebeck_coefficient_by_axis_microvolt_per_K": {"a": {"300 K": [-566, -369, -182, -22], "600 K": [-647, -449, -254, -81], "900 K": [-700, -502, -305, -130]}, "c": {"300 K": [-581, -384, -198, -45], "600 K": [-667, -469, -274, -95], "900 K": [-708, -509, -312, -120]}}, "conductivity_over_relaxation_time_1e18_per_ohm_m_s": {"300 K": [0.031, 0.31, 2.9, 17], "600 K": [0.022, 0.22, 2.1, 15], "900 K": [0.017, 0.17, 1.7, 13]}, "conductivity_over_relaxation_time_by_axis_1e18_per_ohm_m_s": {"a": {"300 K": [0.012, 0.12, 1.1, 5.0], "600 K": [0.0075, 0.074, 0.7, 4.3], "900 K": [0.0055, 0.055, 0.53, 3.9]}, "c": {"300 K": [0.07, 0.7, 6.6, 40], "600 K": [0.051, 0.51, 4.9, 36], "900 K": [0.041, 0.4, 3.9, 32]}}, "undoped_seebeck_coefficient_microvolt_per_K": {"900 K": -857}, "undoped_seebeck_coefficient_with_scattering_by_density_of_states_microvolt_per_K": {"900 K": -983}, "undoped_seebeck_coefficient_by_axis_microvolt_per_K": {"a": {"900 K": -179}, "c": {"900 K": -1165}}, "undoped_conductivity_over_relaxation_time_1e18_per_ohm_m_s": {"900 K": 5.4e-05}, "undoped_conductivity_over_relaxation_time_by_axis_1e18_per_ohm_m_s": {"a": {"900 K": 2.5e-05}, "c": {"900 K": 0.00011}}, "undoped_carriers_of_each_sign_per_cm3": {"900 K": 2700000000000000.0}, "fermi_level_above_the_conduction_band_bottom_eV": {"300 K": [-0.11, -0.05, 0.02, 0.14], "600 K": [-0.28, -0.16, -0.04, 0.13], "900 K": [-0.48, -0.3, -0.12, 0.1]}, "conductivity_mass_in_electron_masses": {"300 K": [0.9, 0.9, 0.96, 1.7], "600 K": [1.3, 1.3, 1.3, 1.9], "900 K": [1.6, 1.6, 1.7, 2.1]}, "seebeck_mass_in_electron_masses": {"300 K": [1.9, 1.9, 2.0, 1.4], "600 K": [1.9, 1.9, 1.8, 1.6], "900 K": [1.7, 1.7, 1.7, 1.5]}, "highest_power_factor_over_relaxation_time_1e10_W_per_m_K2_s": {"300 K": 12, "600 K": 19, "900 K": 23}, "doping_at_that_power_factor_per_cm3": {"300 K": 2e+20, "600 K": 3e+20, "900 K": 4e+20}, "seebeck_coefficient_at_that_power_factor_microvolt_per_K": {"300 K": -158, "600 K": -179, "900 K": -186}, "gap_of_these_bands_eV": 1.98}, "ground_state": {"method": "r²SCAN", "program": "dft", "energy_above_hull_meV_per_atom": 27, "magnetic_order": "none"}, "notes_on_the_results": {"notes": ["The bands are r²SCAN's, corrected by a fit to HSE06's own levels at 33 k-points. Near the edges the fit misses a point that is left out of it by about 2 meV, on average.", "The bands have a gap of 1.98 eV, against a gap of 1.51 eV in r²SCAN with spin–orbit coupling.", "Within 0.3 eV of their bottom, the conduction bands have minima at a point near k = (0, 0, 0.35) (2 valleys), at H (2 valleys, in one spin–orbit branch, 0.18 eV higher), at a point near k = (0.67, −0.33, 0.48) (2 valleys, in one spin–orbit branch, 0.20 eV higher), at a point near k = (0.67, −0.33, 0.02) (2 valleys, in one spin–orbit branch, 0.22 eV higher) and further off at other points. Here k is in the reciprocal axes of the conventional cell. Valleys with a barrier of under 15 meV between them count as one. Where the coupling parts the spins, a valley that is named for a point may lie beside it. Where two bands cross, the interpolation can make the crossing look like a valley.", "The sums count the calculated bands' states within 1.2 eV of the band edges, with BoltzTraP2's limit on the Fermi function's argument (fd._FD_XMAX) set to 60. For the second set, our script finds the mean squared velocity at each energy in bins of 0.005 meV, on up to eight randomly shifted k-meshes.", "BoltzTraP2 interpolated the bands from 532 k-points that symmetry leaves distinct, and misses further points near the edges by about 2 meV. The crystal's lattice planes lie up to 8.5 Å apart, so each k-point near a band edge was put on a line of 16 across the zone, at right angles to those planes. As a check, the sums were repeated with lines of half as many, with other random shifts. That changes the given tables of Seebeck coefficients and conductivities by 2% or less, with a coefficient's size taken as at least 86 μV/K and at most 500.", "The undoped values hang on the gap, and the coefficient above all on the assumption that electrons and holes have the same relaxation time. At 900 K they hold only for a perfect crystal, since a real one's defects can outnumber so few carriers. At 300 and 600 K so few carriers cross the gap that they aren't given."]}, "run_times": {"this_property": ["r²SCAN+SOC single point with band energies, 6 runs (23 atoms, 24 k-points): from 22 s (bands at 8 k-points) to 3.0 min (bands at 54 k-points) on 16 vCPUs (Intel Xeon), summing to 7.1 min.", "Gaussian-process model of a hybrid's correction to the bands, 3 runs: 1 s each on 4 vCPUs (Intel Xeon), summing to 3 s.", "HSE06+SOC single point with band energies, 4 runs (23 atoms, 9 k-points, light settings): from 4.5 min to 14 min (both of those: bands at 9 k-points) on 32 vCPUs (Intel Xeon), summing to 33 min.", "r²SCAN+SOC single point with band energies, 6 runs (23 atoms, 24 k-points): from 1.9 min (bands at 72 k-points) to 4.5 min (bands at 73 k-points) on 16 vCPUs (Intel Xeon), summing to 17 min.", "BoltzTraP2, band interpolation and Boltzmann transport, 2 runs (23 atoms): 19 s (20 bands, 532 irreducible k-points) and 21 s (18 bands, 196 irreducible k-points) on 4 vCPUs.", "BoltzTraP2, band interpolation and search for valleys (23 atoms, 20 bands, 104 irreducible k-points): 4 s on 4 vCPUs (AMD EPYC).", "Together these used 24 vCPU-hours."]}}